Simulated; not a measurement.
{"formula": "RbCe2Br8", "space_group": "P-1", "property": "magnetic ordering temperature, exchange couplings and magnons", "method": {"name": "r²SCAN linear response, with a classical Monte Carlo", "program": "The DFT code and UppASD 6.0.2", "known_error": "Our tests had too few crystals with such spins to give its error, but a weak ferromagnet's temperature can be over ten times too high."}, "notes": ["These values belong to the calculated collinear order, which may well not be the real one, and another order would have others.", "The spins are turned slightly, with all the electrons free to relax, and the energy is mapped on E = −Σ J e·e over pairs of unit vectors, so a positive J favours parallel spins.", "The response is on a k-mesh of 245 points, with 122 empty bands and a smearing of 0.1 eV.", "The response leaves out the U with which the crystal was relaxed.", "The Curie–Weiss temperature is much rougher than an ordering temperature, and can have the wrong sign where couplings compete.", "The remaining notes are on the crystal's structure and ground state.", "An order of f orbitals can distort a crystal far more here than it really does.", "r²SCAN+U can choose the wrong magnetic order, or give one to a crystal that really has none."], "caution": "Some of these results are doubtful; see the notes after them.", "structure": {"cell": {"a": 7.177, "b": 7.236, "c": 8.705, "alpha": 82.14, "beta": 73.81, "gamma": 77.93}, "sites": [["Rb", "1a", 0, 0, 0], ["Ce", "2i", 0.3209, 0.3078, 0.4424], ["Br", "2i", 0.0767, 0.6572, 0.3332], ["Br", "2i", 0.2762, 0.928, 0.6045], ["Br", "2i", 0.3172, 0.1752, 0.1629], ["Br", "2i", 0.4009, 0.4308, 0.7186]], "relaxed_in": "r²SCAN+U (U = 1 eV on Ce)", "starting_structure": "a guess, made by putting other elements into another crystal's structure, and relaxing or resizing it with learned potentials"}, "values": {"curie_temperature_K": null}, "ground_state": {"method": "r²SCAN+U", "program": "dft", "energy_above_hull_meV_per_atom": 49, "magnetic_order": "ferromagnetic", "kind_of_order_is_decided_in_this_method": false}, "notes_on_the_results": {"notes": ["Because of the f moments of Ce, none of the figures below is given as a value.", "An oxide or a halide without a gap is often a false metal, whose couplings can be far from the real crystal's.", "In this calculation it is a metal. Its spins are Ce 0.50 μB, with what they induce around them. Spin–orbit coupling is left out, and the functional describes the f moments of Ce badly, so what follows may be far from the truth.", "The chief couplings in meV, each with the first atom's number of such neighbours: Ce–Ce +0.17 (1 at 4.53 Å), +0.12 (1 at 4.78 Å), −0.02 (1 at 4.78 Å), +0.02 (2 at 9.06 Å).", "All of one atom's couplings add up to: Ce +0.32 meV. The model fades them out between 7 and 14 Å, and each sum is of the faded ones, though the chief couplings are given whole.", "Cooled in UppASD, the model ends in another collinear order, 0.01 meV per spin below this order. That gain is 8.4% of the cooled state's energy. In that state the Ce–Ce pairs at 8.71 Å that are parallel in this order have a mean cosine of −1.00, and the Ce–Ce pairs at 8.91 Å that are parallel in this order have a mean cosine of −1.00.", "In a classical Monte Carlo (UppASD) the cooled state orders at 0.59 K, against 1.4 K in mean field. That state isn't the collinear order that was calculated. Moments this small change their size as they turn, which the model leaves out, so the temperatures may be wrong by a factor of two or more. The Curie–Weiss temperature is +1.2 K.", "The remaining notes are on the crystal's structure and ground state.", "The crystal's relaxation moved far from the starting structure.", "The crystal's relaxation began in space group C2/m with 11 atoms in the primitive cell, and didn't keep that symmetry.", "The magnetic order is undecided, since the lowest states are too close to rank with confidence.", "An earlier run with moments ended about 12 meV per atom below the ground state that is given, in a state of the electrons that the final runs didn't find again. So the crystal's energy is probably too high by about that, and the differences between its magnetic orders are in doubt.", "The ground state's Fermi level lies less than 0.1 eV above a gap of about 0.5 eV, with 1 electron between them for every 11 atoms, and less than 0.1 eV below a gap of about 1.0 eV, with 1 hole between them for every 11 atoms.", "The crystal comes out as a metal with its U, which suits insulators: a U favours moments, and an order of charges or orbitals that would open a gap can be missed."]}, "run_times": {"this_property": ["r²SCAN single point (11 atoms, 45 k-points, spin-polarised, light settings): 25 s on 16 vCPUs (Intel Xeon).", "r²SCAN single point with exchange couplings (11 atoms, 245 k-points, spin-polarised): 27 min on 32 vCPUs (Intel Xeon).", "UppASD, classical Heisenberg Monte Carlo temperature scan with the model's ground state (2 spins and 51 couplings per cell, supercells of some thousands of spins): 19 s on 16 vCPUs (Intel Xeon).", "Together these used 15 vCPU-hours."]}}